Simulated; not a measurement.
{"material": "amorphous Ti₀.₉Be₀.₁O₁.₉ on GaN", "family": "amorphous insulators on GaN and silicon carbide", "design": {"channel": "GaN", "host": "Ti", "guest": "Be", "share": 0.1, "nitrogen": 0}, "what": "one cell of amorphous Ti₀.₉Be₀.₁O₁.₉", "formula": "Be4Ti33O70", "method": "Quenched from the melt with the learned potential PET-MAD, which also gave the vibrations, and relaxed with its cell in r²SCAN (our DFT code). The gap with vibrations is from one snapshot, so its difference from the gap at rest is noisy. A gap is at Γ. It passes over one filled level for every 20 anions, and up to as many empty ones that are spread over fewer than ten atoms. The number of empty levels that are passed over is 0 in r²SCAN, 0 in HSE06, and in dielectric-dependent PBE0 0 at rest and 3 in the snapshot. So those four gaps may not all end on the same level. With no empty level passed over in each, and the same filled ones, the gaps would be 3.32, 4.50, 5.00 and 4.42 eV. Our DFT code is version 0.2.0, and VASP is version 6.6.1, in our patched build r10. PET-MAD gives forces in two ways, as the gradient of its energy and by a quicker direct prediction, which needn't agree with it. This cell was quenched with the gradient, and the glasses in the method's own check against measurements with the direct forces. The optical permittivity is from r²SCAN in VASP.", "check_against_measurements": {"summary": "Barriers for holes were compared with 18 photoemission values from three groups, mostly of simple oxides on GaN. A change of insulator within one group's values was 0.63 eV off, against 1.03 eV for predicting no change, but among the metal oxides alone it was hardly better than predicting no change. Barriers for electrons failed the same check (1.6 eV off, no better than no change), and oxynitrides, the interface's own dipole and the other properties are unchecked.", "properties": {"barrier for holes": {"bar": "missed, with an error in a change of 0.63 eV, where 0.5 was allowed and predicting no change gives 1.03", "least_change_taken_as_resolved": "0.65 eV"}}, "failed": {"barrier for electrons": "an error in a change of 1.63 eV, against a bar of 0.50 and 1.60 for predicting no change"}}, "known_limit": "Against 12 measured cases on GaN and SiC, ten of this method's conduction edges were within about 0.8 eV, as often high as low. MgO's was about 3 eV too low, and that of an oxide of Al and Ti 1.5 eV too high. So a change in the barrier for electrons between insulators was no better than predicting none.", "caveats": ["By our own rule, a cell is partly crystallised if its cations' strongest Bragg peak is over half a perfect crystal's. Glassy ones have 0.15 to 0.4 of it, and some lie between.", "The hybrid's gaps of these glasses can miss those of real films by about 2 eV either way. Silica's is 9.9 eV against a measured 8.9 (Afanas'ev and Stesmans, 2000), and MgO's barriers on GaN are 2.3 eV for holes and 0.1 for electrons, against a measured 1.2 and 2.8 (Supardan and colleagues, 2019)."], "quench_ps": 15.0, "partly_crystallised": false, "density_g_cm3": 3.249, "optical_permittivity_zz": 4.502, "gap_ev": {"r2scan": 3.318, "hse06": 4.499, "dielectric_dependent_pbe0": 5.001, "dielectric_dependent_pbe0_with_vibrations": 4.701}, "cations": {"Be": {"anions_around": 3.75, "median_bond_angstrom": 1.642}, "Ti": {"anions_around": 5.303, "median_bond_angstrom": 1.918}}, "largest_force_left_ev_angstrom": 0.053, "structure_from_learned_potential": {"lattice_angstrom": [[11.176, 0.0, 0.0], [0.0, 11.176, 0.0], [0.0, 0.0, 11.176]], "sites_fractional": [["Ti", 0.976, 0.7643, 0.0023], ["O", 0.9015, 0.3064, 0.4807], ["O", 0.6186, 0.469, 0.729], ["Ti", 0.1649, 0.1288, 0.192], ["O", 0.3119, 0.1649, 0.139], ["O", 0.5198, 0.5653, 0.1983], ["O", 0.0647, 0.3788, 0.8355], ["Ti", 0.7479, 0.6029, 0.7304], ["O", 0.216, 0.4422, 0.4594], ["O", 0.4743, 0.5386, 0.9281], ["O", 0.7714, 0.8291, 0.4959], ["O", 0.8956, 0.2442, 0.9552], ["O", 0.4328, 0.3607, 0.0787], ["O", 0.9144, 0.0629, 0.4942], ["Ti", 0.2735, 0.8222, 0.1245], ["Be", 0.8751, 0.8075, 0.7515], ["Ti", 0.8303, 0.8176, 0.2308], ["O", 0.6741, 0.2705, 0.2258], ["Ti", 0.5379, 0.4238, 0.583], ["Ti", 0.6055, 0.5827, 0.3339], ["O", 0.7268, 0.7913, 0.724], ["Ti", 0.2135, 0.6588, 0.9234], ["Ti", 0.3995, 0.85, 0.7981], ["O", 0.765, 0.1041, 0.0974], ["O", 0.6707, 0.3179, 0.9731], ["O", 0.4997, 0.1023, 0.989], ["O", 0.6799, 0.8807, 0.0783], ["Ti", 0.9834, 0.1835, 0.3933], ["O", 0.9409, 0.9124, 0.6888], ["O", 0.1563, 0.8637, 0.4672], ["O", 0.6602, 0.6231, 0.5774], ["O", 0.1401, 0.0784, 0.5813], ["Ti", 0.0012, 0.0548, 0.6725], ["Ti", 0.5962, 0.1839, 0.8484], ["O", 0.2991, 0.6753, 0.4974], ["Ti", 0.537, 0.1096, 0.5709], ["O", 0.48, 0.294, 0.858], ["O", 0.5775, 0.9564, 0.4592], ["O", 0.1191, 0.2676, 0.3042], ["Ti", 0.6471, 0.9356, 0.7589], ["Be", 0.1974, 0.3833, 0.8717], ["O", 0.7444, 0.4732, 0.3304], ["Be", 0.2656, 0.7755, 0.4099], ["Ti", 0.5016, 0.9411, 0.0405], ["Ti", 0.6777, 0.1057, 0.2464], ["Ti", 0.7913, 0.2785, 0.073], ["O", 0.7203, 0.0341, 0.8713], ["Ti", 0.4953, 0.8899, 0.3333], ["O", 0.8725, 0.2037, 0.2857], ["O", 0.7475, 0.6793, 0.268], ["Ti", 0.3798, 0.2308, 0.0028], ["Ti", 0.8686, 0.544, 0.2255], ["Ti", 0.2635, 0.5469, 0.5741], ["O", 0.353, 0.8994, 0.9717], ["Ti", 0.7932, 0.9616, 0.007], ["O", 0.9249, 0.2025, 0.6893], ["O", 0.6964, 0.3619, 0.5312], ["O", 0.5217, 0.0716, 0.7395], ["O", 0.9592, 0.8078, 0.3232], ["O", 0.5137, 0.8374, 0.6704], ["O", 0.9046, 0.6656, 0.7319], ["O", 0.0463, 0.6223, 0.9079], ["O", 0.8746, 0.8354, 0.8984], ["O", 0.8606, 0.4576, 0.711], ["O", 0.6997, 0.023, 0.6239], ["O", 0.1914, 0.9565, 0.174], ["O", 0.4964, 0.2705, 0.5768], ["O", 0.3032, 0.656, 0.0595], ["O", 0.7663, 0.9606, 0.2983], ["Ti", 0.2598, 0.9763, 0.5565], ["O", 0.0114, 0.5115, 0.2959], ["O", 0.5551, 0.7381, 0.3915], ["Ti", 0.1545, 0.4301, 0.3118], ["O", 0.4352, 0.839, 0.17], ["O", 0.287, 0.9211, 0.7069], ["O", 0.1259, 0.5614, 0.6681], ["O", 0.9096, 0.6748, 0.1197], ["O", 0.3331, 0.6984, 0.8106], ["O", 0.2143, 0.7599, 0.2713], ["O", 0.073, 0.1624, 0.0717], ["O", 0.1407, 0.7972, 0.0025], ["O", 0.5475, 0.8762, 0.8893], ["O", 0.0601, 0.082, 0.8298], ["O", 0.3937, 0.5011, 0.6727], ["O", 0.0758, 0.0523, 0.3264], ["Ti", 0.6276, 0.7774, 0.5492], ["Ti", 0.0082, 0.5301, 0.7681], ["O", 0.2346, 0.2621, 0.9235], ["O", 0.5155, 0.4901, 0.4347], ["O", 0.2598, 0.5024, 0.8816], ["O", 0.2677, 0.4745, 0.2056], ["Ti", 0.051, 0.2141, 0.9139], ["O", 0.6975, 0.2463, 0.7408], ["Ti", 0.7681, 0.9899, 0.4738], ["Ti", 0.3964, 0.5144, 0.1081], ["Ti", 0.7559, 0.3107, 0.3826], ["Be", 0.3817, 0.5478, 0.8132], ["O", 0.7189, 0.5753, 0.8883], ["O", 0.3561, 0.8912, 0.4044], ["O", 0.9226, 0.8995, 0.1042], ["O", 0.3874, 0.0765, 0.5326], ["Ti", 0.8185, 0.311, 0.6475], ["O", 0.5391, 0.0251, 0.2212], ["O", 0.6787, 0.1509, 0.4202], ["Ti", 0.6053, 0.4535, 0.8902], ["Ti", 0.0998, 0.8872, 0.3171], ["O", 0.8523, 0.4256, 0.1216]]}, "structure_after_r2scan": {"lattice_angstrom": [[11.342, 0.115, 0.203], [0.115, 11.126, 0.09], [0.203, 0.09, 11.085]], "sites_fractional": [["Ti", 0.9772, 0.7664, 0.0032], ["O", 0.8988, 0.3059, 0.4779], ["O", 0.624, 0.4656, 0.7311], ["Ti", 0.1656, 0.1282, 0.1908], ["O", 0.3119, 0.1641, 0.1394], ["O", 0.5164, 0.5666, 0.1947], ["O", 0.0668, 0.3793, 0.8399], ["Ti", 0.7491, 0.6019, 0.7314], ["O", 0.2158, 0.4435, 0.4589], ["O", 0.4684, 0.5397, 0.9276], ["O", 0.7699, 0.8271, 0.4897], ["O", 0.8976, 0.2358, 0.9534], ["O", 0.4329, 0.3603, 0.0798], ["O", 0.911, 0.0628, 0.4933], ["Ti", 0.2746, 0.8225, 0.1227], ["Be", 0.8747, 0.8072, 0.7527], ["Ti", 0.8393, 0.8157, 0.2417], ["O", 0.6765, 0.2717, 0.2256], ["Ti", 0.5429, 0.425, 0.5853], ["Ti", 0.6052, 0.5844, 0.3257], ["O", 0.7289, 0.79, 0.7271], ["Ti", 0.2107, 0.6593, 0.9243], ["Ti", 0.3955, 0.8509, 0.8018], ["O", 0.7593, 0.1034, 0.0952], ["O", 0.6741, 0.3166, 0.9697], ["O", 0.4973, 0.1016, 0.9881], ["O", 0.6675, 0.8831, 0.071], ["Ti", 0.9822, 0.1847, 0.389], ["O", 0.9406, 0.9125, 0.6881], ["O", 0.1589, 0.8634, 0.4756], ["O", 0.6614, 0.6247, 0.5826], ["O", 0.1391, 0.0809, 0.5768], ["Ti", 0.0027, 0.0548, 0.6729], ["Ti", 0.598, 0.1814, 0.8453], ["O", 0.3042, 0.6741, 0.5], ["Ti", 0.5358, 0.1096, 0.5708], ["O", 0.4856, 0.2979, 0.859], ["O", 0.5754, 0.9588, 0.4559], ["O", 0.1186, 0.2672, 0.3037], ["Ti", 0.6431, 0.9295, 0.7592], ["Be", 0.197, 0.3831, 0.8746], ["O", 0.7413, 0.4713, 0.3248], ["Be", 0.269, 0.7782, 0.4157], ["Ti", 0.501, 0.9407, 0.0417], ["Ti", 0.6741, 0.1046, 0.2456], ["Ti", 0.7911, 0.2789, 0.0707], ["O", 0.7152, 0.0295, 0.8683], ["Ti", 0.4947, 0.8934, 0.3344], ["O", 0.8764, 0.2082, 0.2796], ["O", 0.7495, 0.6783, 0.2673], ["Ti", 0.3801, 0.2329, 0.0006], ["Ti", 0.8687, 0.5394, 0.2223], ["Ti", 0.2676, 0.5428, 0.5736], ["O", 0.3501, 0.8996, 0.9726], ["Ti", 0.7866, 0.9593, 0.0047], ["O", 0.9284, 0.2048, 0.6891], ["O", 0.6997, 0.3657, 0.5308], ["O", 0.5204, 0.0739, 0.7415], ["O", 0.9663, 0.8068, 0.3292], ["O", 0.5149, 0.8375, 0.6705], ["O", 0.9044, 0.6649, 0.7325], ["O", 0.0466, 0.626, 0.9063], ["O", 0.8738, 0.8351, 0.8992], ["O", 0.8641, 0.4569, 0.7125], ["O", 0.6937, 0.0183, 0.6206], ["O", 0.1869, 0.955, 0.1728], ["O", 0.5007, 0.2725, 0.5741], ["O", 0.301, 0.658, 0.0595], ["O", 0.7668, 0.9622, 0.2961], ["Ti", 0.2624, 0.9796, 0.5577], ["O", 0.0058, 0.5038, 0.2958], ["O", 0.5558, 0.7399, 0.3904], ["Ti", 0.1523, 0.4294, 0.3131], ["O", 0.4313, 0.844, 0.1722], ["O", 0.2872, 0.9255, 0.7107], ["O", 0.1293, 0.562, 0.6693], ["O", 0.9182, 0.6741, 0.1249], ["O", 0.3303, 0.699, 0.8095], ["O", 0.2219, 0.7618, 0.2785], ["O", 0.0765, 0.1646, 0.0712], ["O", 0.1381, 0.7969, 0.006], ["O", 0.5416, 0.8716, 0.8885], ["O", 0.0641, 0.0789, 0.8268], ["O", 0.3954, 0.4988, 0.6748], ["O", 0.0782, 0.0521, 0.3304], ["Ti", 0.626, 0.7778, 0.5459], ["Ti", 0.0084, 0.5315, 0.7689], ["O", 0.2404, 0.2604, 0.9193], ["O", 0.5212, 0.4953, 0.4369], ["O", 0.258, 0.5016, 0.8859], ["O", 0.2619, 0.4737, 0.2023], ["Ti", 0.0525, 0.2121, 0.9115], ["O", 0.6993, 0.2393, 0.7335], ["Ti", 0.7702, 0.9911, 0.4724], ["Ti", 0.3953, 0.5152, 0.1068], ["Ti", 0.7557, 0.3086, 0.3801], ["Be", 0.3785, 0.5458, 0.8141], ["O", 0.712, 0.5762, 0.8902], ["O", 0.3555, 0.8961, 0.4105], ["O", 0.9123, 0.8987, 0.1056], ["O", 0.3874, 0.0805, 0.5383], ["Ti", 0.8209, 0.3132, 0.6459], ["O", 0.5378, 0.0278, 0.2217], ["O", 0.6813, 0.1511, 0.4201], ["Ti", 0.6018, 0.4533, 0.8931], ["Ti", 0.1051, 0.8855, 0.325], ["O", 0.8521, 0.426, 0.1129]]}, "run_times": ["r²SCAN and HSE06 on the channel's crystal in our DFT code (4 atoms): 11 s on 16 vCPUs (Intel Xeon).", "melt and quench of the insulator on the channel with PET-MAD, 10 runs (290 atoms): 1,353 to 1,752 s each on 16 vCPUs (AMD EPYC).", "r²SCAN relaxation of the stack in our DFT code, 10 runs (380 atoms): 423 to 1,025 s each on 16 vCPUs (Intel Xeon).", "melt, quench and vibrations of the glass with PET-MAD, on its energy's gradient, 6 runs (107 atoms): 2,519 to 2,680 s each on 4 vCPUs (Intel Xeon).", "r²SCAN relaxation of the glass in our DFT code, 6 runs (107 atoms): 161 to 912 s each on 16 vCPUs (AMD EPYC, Intel Xeon).", "levels of the glass in our DFT code, once with HSE06 and twice with dielectric-dependent PBE0, 6 runs (107 atoms): 294 to 857 s each on 16 vCPUs (AMD EPYC, Intel Xeon)."]}